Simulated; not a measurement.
{"formula": "MgHfRh2", "space_group": "Fm-3m", "property": "phonon spectrum", "method": {"name": "harmonic phonons by finite displacements in r²SCAN", "program": "The DFT code for the forces and phonopy 4.13 for the interpolation, with our own scripts for the force constants and sums", "known_error": "In our tests on crystals that r²SCAN makes metals without moments, the entropy at 298 K was typically 2% from the measured one and at worst 13% too low (13 crystals), the highest optical frequency at Γ, without any longitudinal shift, typically 4% and at worst 14% (14), and the zone's boundary wasn't tested."}, "notes": ["The force constants are from frozen waves at 6 distinct wavevectors, on a superlattice that is at least 12 Å across.", "The electrons are smeared by 0.15 eV, which weakens any anomaly that comes from the Fermi surface.", "The sums over the modes are given whether or not the crystal survives to each temperature, and leave out anharmonicity, thermal expansion and the electrons' part.", "The k-points can move a metal's low modes far: in our tests a denser mesh raised one by half in one metal, and made a large imaginary one real in another.", "An instability that the Fermi surface causes between the calculated wavevectors could be missed, as could a weak one to a uniform strain.", "The Debye temperature is that of a Debye spectrum with the same mean frequency, and can lie far from the usual one, which rests on the sound waves.", "The dispersion's lines are in the reciprocal axes of the conventional cell, and run from Γ up to the wave that doubles the primitive cell. A point with * is interpolated, which is least sure for the lowest branches, and can make a real mode imaginary.", "The values leave out spin–orbit coupling."], "structure": {"cell": {"a": 6.329}, "sites": [["Mg", "4a", 0, 0, 0], ["Hf", "4b", 0.5, 0.5, 0.5], ["Rh", "8c", 0.25, 0.25, 0.25]], "relaxed_in": "r²SCAN", "starting_structure": "a calculated one from the Open Quantum Materials Database"}, "values": {"has_imaginary_modes": false, "highest_frequency_cm-1": 318, "optical_frequencies_at_gamma_cm-1": [163, 163, 163, 182, 182, 182, 299, 299, 299], "frequencies_at_zone_boundary_cm-1": {"L": [97, 97, 144, 144, 146, 161, 170, 170, 181, 296, 296, 298], "X": [102, 102, 134, 144, 144, 158, 158, 166, 182, 298, 298, 318]}, "dispersion_cm-1": {"(ζ, 0, 0)": {"ζ = 0": [0, 0, 0, 163, 163, 163, 182, 182, 182, 299, 299, 299], "ζ = 1/4*": [37, 37, 65, 160, 160, 171, 179, 179, 179, 299, 299, 300], "ζ = 1/2": [70, 70, 115, 150, 150, 173, 173, 173, 176, 299, 299, 306], "ζ = 3/4*": [95, 95, 136, 142, 142, 165, 165, 168, 176, 298, 298, 315], "ζ = 1": [102, 102, 134, 144, 144, 158, 158, 166, 182, 298, 298, 318]}, "(ζ, ζ, 0)": {"ζ = 0": [0, 0, 0, 163, 163, 163, 182, 182, 182, 299, 299, 299], "ζ = 1/4*": [50, 51, 89, 157, 162, 164, 177, 177, 183, 298, 299, 300], "ζ = 1/2": [84, 96, 122, 147, 160, 163, 165, 168, 185, 296, 300, 300], "ζ = 3/4*": [100, 110, 126, 144, 150, 157, 163, 164, 181, 297, 300, 310], "ζ = 1": [102, 102, 134, 144, 144, 158, 158, 166, 182, 298, 298, 318]}, "(ζ, ζ, ζ)": {"ζ = 0": [0, 0, 0, 163, 163, 163, 182, 182, 182, 299, 299, 299], "ζ = 1/8*": [32, 32, 57, 163, 163, 164, 180, 180, 181, 299, 299, 300], "ζ = 1/4*": [61, 61, 105, 159, 159, 159, 175, 175, 184, 298, 298, 299], "ζ = 3/8*": [85, 85, 136, 150, 150, 157, 172, 172, 185, 297, 297, 299], "ζ = 1/2": [97, 97, 144, 144, 146, 161, 170, 170, 181, 296, 296, 298]}}, "density_of_states": {"bin_width_cm-1": 20, "percent_of_modes": [0, 0, 1, 3, 9, 5, 7, 19, 27, 5, 0, 0, 0, 0, 16, 9]}, "mean_frequency_cm-1": 182, "mean_frequency_by_element_cm-1": {"Mg": 289, "Hf": 126, "Rh": 156}, "debye_temperature_of_the_mean_frequency_K": 349, "widest_gap_cm-1": 110, "branch_groups": [{"branches": 9, "range_cm-1": [0, 186], "kinetic_energy_percent": {"Rh": 65, "Hf": 33}}, {"branches": 3, "range_cm-1": [296, 318], "kinetic_energy_percent": {"Mg": 93}}], "zero_point_energy_meV_per_atom": 33.8, "vibrational_free_energy_meV_per_atom": {"50 K": 33, "100 K": 30, "200 K": 14, "298 K": -14, "600 K": -141, "1000 K": -368}, "vibrational_entropy_J_per_K_mol_atoms": {"50 K": 2.3, "100 K": 9.5, "200 K": 22.3, "298 K": 31.3, "600 K": 48.0, "1000 K": 60.6}, "isochoric_heat_capacity_J_per_K_mol_atoms": {"50 K": 6.0, "100 K": 14.9, "200 K": 21.4, "298 K": 23.2, "600 K": 24.5, "1000 K": 24.8}, "isochoric_specific_heat_at_298_K_J_per_g_K": 0.227, "mean_on_site_force_constant_N_per_m": {"Mg": 122, "Hf": 186, "Rh": 156}, "rms_displacement_along_one_axis_at_298_K_Å": {"Mg": 0.073, "Hf": 0.062, "Rh": 0.064}, "rms_displacement_along_one_axis_at_0_K_Å": {"Mg": 0.051, "Hf": 0.029, "Rh": 0.034}}, "ground_state": {"method": "r²SCAN", "program": "dft", "energy_above_hull_meV_per_atom": 0, "magnetic_order": "none"}, "notes_on_the_results": {"notes": ["The zone's boundary is listed only where a wave doubles the cell. The softest mode there has 69% of its kinetic energy on Hf and 31% on Rh, and moves the atoms mostly across the wavevector. Hf moves furthest."]}, "run_times": {"this_property": ["r²SCAN single point (4 atoms, 3,456 k-points): 18 s on 4 vCPUs (Intel Xeon).", "r²SCAN single point, 11 runs: from 36 s (8 atoms, 1,728 k-points) to 4.5 min (16 atoms, 864 k-points) on 16 vCPUs, summing to 18 min.", "phonopy, phonon spectrum and thermal properties from given force constants (4 atoms): 2 s on 4 vCPUs (AMD EPYC).", "phonopy, phonon density of states from given force constants (4 atoms): 2 s on 4 vCPUs (AMD EPYC).", "phonopy, phonon dispersion from given force constants (4 atoms): 2 s on 4 vCPUs (AMD EPYC).", "Together these used 4.9 vCPU-hours."]}}